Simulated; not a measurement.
{"formula": "Ba2AuGa4Al3", "space_group": "P-4m2", "property": "plasma frequency and Fermi velocity", "method": {"name": "r²SCAN", "program": "The DFT code and BoltzTraP2 26.3.1", "known_error": "In our tests on 28 metals, its plasma frequencies missed the measured ones by 13% in the median and were mostly too high, most of all in the magnets Fe and FeSn, at 1.7 and 2.6 times the measured."}, "notes": ["BoltzTraP2 interpolated the bands from 3927 irreducible k-points. The sums over the Fermi surface are at 300 K, without spin–orbit coupling. The plasma frequency is Drude's, unscreened. All electrons are taken to have one mean free path λ, which isn't calculated. Correlations that make electrons heavier are left out."], "values": {"plasma_frequency_eV": 4.3, "rms_fermi_velocity_1e5_m_per_s": 6.86, "resistivity_times_mean_free_path_1e-16_ohm_m2": 19.5, "lowest_plasma_frequency_eV": 2.97, "highest_plasma_frequency_eV": 4.83, "resistivity_times_mean_free_path_along_best_axis_1e-16_ohm_m2": 15.5, "resistivity_times_mean_free_path_along_worst_axis_1e-16_ohm_m2": 40.4}, "structure": {"cell": {"a": 4.533, "c": 11.038}, "sites": [["Ba", "2g", 0, 0.5, 0.2515], ["Au", "1a", 0, 0, 0], ["Ga", "1c", 0.5, 0.5, 0.5], ["Ga", "1d", 0, 0, 0.5], ["Ga", "2g", 0, 0.5, 0.8714], ["Al", "1b", 0.5, 0.5, 0], ["Al", "2g", 0, 0.5, 0.6279]], "relaxed_in": "r²SCAN", "starting_structure": "a calculated one from the Alexandria database"}, "ground_state": {"method": "r²SCAN", "program": "dft", "energy_above_hull_meV_per_atom": 62, "magnetic_order": "none"}, "notes_on_the_results": {"notes": ["The plasma frequency is 4.83 eV in the ab plane and 2.97 along c, with a root mean square of 4.30. On their own k-mesh, these sums have 0.34 states per eV and atom at the Fermi level.", "The resistivity times λ is 15.5 × 10⁻¹⁶ Ω m² in the ab plane and 40.4 along c, with a harmonic mean of 19.5."]}, "run_times": {"this_property": ["r²SCAN single point with band energies (10 atoms, 196 k-points, bands at 42 k-points): 23 s on 4 vCPUs (AMD EPYC).", "r²SCAN single point with band energies, 11 runs (10 atoms, 196 k-points): from 10 s (bands at 105 k-points) to 75 s (bands at 1,963 k-points) on 16 vCPUs, summing to 5.4 min.", "BoltzTraP2, band interpolation and Boltzmann transport, 5 runs (10 atoms): from 5 s (5 bands, 42 irreducible k-points) to 23 s (5 bands, 1,507 irreducible k-points) on 4 vCPUs (AMD EPYC), summing to 50 s.", "BoltzTraP2, band interpolation and Boltzmann transport (10 atoms, 5 bands, 3,927 irreducible k-points): 74 s on 32 vCPUs (AMD EPYC).", "Together these used 2.2 vCPU-hours."]}}